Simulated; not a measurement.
{"material": "amorphous SiO₂/largely crystalline HfO₂ with an oxide layer of Tm, at 10.9×10¹⁴ cations/cm²", "family": "thinner and thicker dipole layers between amorphous silica and largely crystalline hafnia", "design": {"dopant": "Tm", "codopant": null, "share": 50, "cations": 12}, "added_cations_1e14_per_cm2": {"Tm": 10.88}, "method": "Learned potentials made this structure. NEP89 quenched the two films, and PET-MAD relaxed them, and then, with every mass set to 25 u, melted the middle of the stack at 5000 K, held it at 3200 K for 4.5 ps, cooled it to 1400 K in 9 ps and then to 100 K, and relaxed it. r²SCAN in our DFT code at 500 eV (PAW, Γ point, dipole correction) then relaxed it for up to 12 steps, towards 0.12 eV/Å. Atoms tagged 0 stayed where the potentials put them, and those tagged 2 moved as one body. The undoped stacks' and crystalline oxides' values were calculated beforehand in our DFT code, with the same PAW files. A threshold shift is the vacuum step of a blank, which is the same stack with a layer of HfO₂, less this stack's. The learned potential is poor for open 4f shells, so it melted Lu in place of Tm, and only the DFT relaxation tells the two apart. There Tm is trivalent, with its 4f electrons held in the core, so their levels are left out of the gap. The blank's layer has as many cations as this one. What HSE06 adds to the blank is taken from a blank with eight. No cell was tested for whether bonds still join the silica to the hafnia.", "check_against_measurements": "At this dose the method failed its check. With La, Al and Y, mean shifts from the blank were 0.37 V off, where predicting no shift gives 0.29, though the three came out in the measured order. From the stack with no layer, which wasn't the check's zero, they were 0.20 V off. The measured values were interpolated or scaled from other doses, and the other elements and quantities are unchecked at this one. No measured shift was compared for Tm.", "limits": "There is no silicon channel, gate metal or fixed charge, and the layer was put at the interface by hand. The potentials have no explicit long-range electrostatics. PET-MAD's energies favour large dipoles more than r²SCAN's do, so it probably exaggerates differences between layers. The slab's free faces can set its gap. The melt's height is fixed by an assumed volume for each oxide, which the added thickness mostly repeats.", "note": "This is one small glass. Its step scatters from glass to glass by 0.6 to 1.2 V, depending on the layer, so only the mean of many is a prediction. A state's shares are as our DFT code divides it among the atoms, and another division would give other shares.", "caution": "Some of these results are doubtful; see the notes after them.", "zero_of_the_shifts": "The blank only adds HfO₂ to HfO₂, which should shift nothing, yet its vacuum step lies 0.41 ± 0.05 V from that of the stack with no layer, for an unknown cause. So the zero of these shifts is unsure by about that much, and those from the blank were mostly more negative than the measured ones. This layer's mean shift is negative from the blank and positive from the stack with no layer, so the calculation doesn't show which way it moves a threshold.", "threshold_shift_of_all_cells_V": {"mean": -0.392, "standard_error": 0.08, "cells": 128, "mean_from_the_stack_with_no_layer": 0.018}, "r2SCAN": {"vacuum_step_hafnia_less_silica_eV": -1.06, "slab_gap_eV": 3.755, "highest_filled_state_shares": {"Si": 0.0, "O": 0.95, "Hf": 0.02, "Tm": 0.03}, "lowest_empty_state_shares": {"Si": 0.02, "O": 0.59, "Hf": 0.19, "Tm": 0.2}, "threshold_shift_V": -0.464, "largest_force_left_eV_per_angstrom": 0.065, "dopants": {"Tm": {"effective_coordination_number": 5.11, "oxygen_bond_angstrom": 2.178, "share_of_its_oxygens_on_Si": 0.3, "share_of_its_oxygens_on_Hf": 0.59}}, "Si_O_Si_bridges": 43, "oxygens_on_one_Si": 10, "O_O_bonds": 0}, "structure_from_the_learned_potentials": {"cell_angstrom": [10.5, 10.5, 30.0], "elements": "Si O O O O O O O O O Si Si O Si O O O O O Si O O Si Si Si O O Si O O O O O Si Si Si Si O O O Si O Si O O Si O Si O O O O O O O Si Si O O Si O Si Si O O Si O O O O O Si Hf Hf O Hf Hf O O O Hf O Hf O O O O O O O O O O O Hf Hf O O O O O O O O O O O Hf O O O Hf O Hf Hf O Hf O O Hf O Hf Hf O O Hf O O Hf O O Hf Hf O Hf O O O Hf O Hf O O Hf Tm Tm O Tm O O O Tm O Tm Tm O O O O Tm O Tm O O O Tm Tm O O O Tm O O Tm", "tags": "010010000000111110100001100110100011110101010110101010110010011000011110111212122212222222211122112221121221121212111212122211122111212111121221111111111111111111111111111111", "positions_angstrom": [[1.001, 0.464, 6.199], [2.303, 9.82, 12.1], [0.733, 9.462, 5.572], [10.414, 1.648, 5.858], [0.245, 6.315, 9.75], [9.079, 9.995, 8.536], [3.467, 5.588, 7.411], [7.79, 6.24, 5.211], [2.524, 7.428, 5.586], [0.857, 7.606, 7.524], [3.625, 1.691, 6.663], [9.263, 5.832, 5.794], [2.386, 1.814, 11.423], [1.715, 8.747, 11.094], [8.354, 0.915, 12.196], [9.493, 3.2, 11.721], [7.264, 4.369, 12.529], [1.061, 4.887, 7.761], [3.59, 6.517, 16.83], [0.24, 6.236, 8.154], [2.949, 3.075, 7.149], [9.174, 3.035, 7.891], [0.988, 7.881, 5.922], [8.462, 4.535, 11.502], [2.235, 0.813, 12.75], [4.939, 6.402, 5.263], [7.831, 2.153, 5.833], [3.856, 5.417, 15.616], [9.421, 5.779, 11.91], [4.55, 7.909, 7.343], [4.691, 1.983, 10.128], [6.599, 3.22, 7.891], [0.977, 0.293, 7.805], [2.572, 4.368, 8.024], [9.012, 1.752, 11.019], [0.032, 10.46, 9.087], [2.471, 4.57, 12.998], [7.518, 9.183, 10.419], [10.41, 6.859, 5.201], [3.012, 7.91, 10.532], [3.802, 6.824, 6.378], [7.846, 2.17, 9.962], [9.294, 2.764, 6.267], [8.086, 4.648, 9.886], [5.089, 1.95, 5.995], [4.591, 8.273, 10.606], [2.856, 3.862, 9.562], [7.906, 3.385, 8.868], [0.77, 0.88, 13.486], [3.947, 0.714, 7.896], [5.349, 1.119, 19.108], [9.305, 6.053, 7.418], [0.696, 7.768, 11.89], [6.349, 5.993, 7.373], [2.018, 9.216, 15.525], [3.419, 2.892, 10.777], [7.565, 9.588, 8.867], [6.233, 4.165, 5.436], [1.558, 5.358, 11.906], [6.339, 5.727, 5.766], [6.504, 0.295, 8.641], [4.968, 0.645, 9.157], [0.358, 6.281, 11.37], [2.498, 0.951, 5.751], [7.126, 8.416, 7.848], [6.422, 2.822, 6.304], [9.533, 4.225, 5.541], [2.996, 5.561, 14.214], [5.45, 7.293, 9.634], [3.464, 0.897, 13.782], [4.727, 9.903, 10.218], [5.906, 7.376, 8.078], [1.652, 2.912, 20.654], [8.76, 2.872, 20.608], [8.584, 1.091, 15.499], [8.747, 7.128, 24.37], [5.368, 7.882, 17.496], [1.743, 8.382, 22.786], [3.381, 9.625, 21.063], [1.747, 0.408, 22.98], [3.496, 9.794, 23.269], [5.246, 8.382, 22.788], [6.957, 5.165, 18.786], [10.499, 5.978, 24.794], [3.496, 3.171, 24.741], [8.746, 5.656, 22.984], [10.496, 8.418, 24.742], [5.244, 3.132, 22.784], [6.992, 3.17, 24.74], [6.996, 8.421, 24.745], [3.497, 0.731, 24.794], [1.733, 9.485, 19.199], [2.352, 6.887, 19.465], [1.718, 4.239, 18.909], [3.496, 4.543, 23.269], [10.496, 9.793, 23.272], [8.398, 6.403, 19.701], [3.893, 9.158, 17.968], [10.497, 3.17, 24.739], [6.995, 0.731, 24.799], [1.747, 3.133, 22.784], [7.114, 9.383, 21.075], [8.568, 1.467, 18.85], [3.497, 5.98, 24.797], [0.098, 7.033, 20.744], [8.745, 8.382, 22.788], [5.248, 0.407, 22.98], [7.158, 0.039, 19.452], [0.358, 2.11, 16.133], [5.245, 5.657, 22.981], [0.008, 4.316, 21.064], [6.996, 9.793, 23.274], [6.939, 9.478, 13.797], [1.748, 7.128, 24.368], [5.365, 2.685, 20.71], [7.095, 1.642, 20.916], [7.246, 10.118, 15.662], [8.745, 0.406, 22.985], [3.482, 1.87, 20.758], [5.247, 1.878, 24.368], [5.793, 1.032, 15.806], [8.746, 1.879, 24.369], [5.246, 7.128, 24.37], [6.994, 5.982, 24.794], [10.438, 1.806, 20.834], [3.353, 0.286, 19.298], [5.281, 6.446, 19.102], [10.497, 0.731, 24.795], [1.747, 1.88, 24.368], [0.125, 6.595, 17.575], [10.499, 9.486, 21.159], [1.766, 8.317, 20.773], [6.995, 4.544, 23.269], [6.629, 9.506, 17.698], [10.497, 4.544, 23.269], [3.419, 4.491, 21.059], [6.98, 4.215, 20.832], [7.113, 6.618, 17.329], [8.808, 8.132, 20.727], [1.749, 5.658, 22.978], [10.399, 5.629, 19.35], [3.492, 8.422, 24.74], [8.745, 3.132, 22.786], [3.565, 5.349, 19.284], [5.212, 2.465, 17.204], [1.974, 2.77, 17.18], [1.695, 1.602, 19.024], [7.173, 4.576, 14.618], [8.923, 8.902, 15.659], [9.091, 4.036, 15.264], [10.258, 1.154, 10.167], [10.435, 0.191, 19.236], [5.347, 5.64, 15.033], [1.761, 8.259, 17.386], [3.83, 10.33, 15.554], [7.807, 6.52, 14.483], [6.944, 3.802, 17.099], [0.871, 9.345, 9.872], [3.684, 3.91, 12.058], [6.036, 7.505, 13.913], [5.246, 8.244, 12.074], [0.085, 10.304, 15.393], [5.09, 3.837, 19.011], [3.399, 1.238, 17.196], [0.278, 9.878, 17.352], [10.232, 2.701, 13.984], [8.891, 6.959, 16.248], [1.566, 3.517, 13.771], [5.306, 8.581, 15.59], [3.677, 3.954, 16.377], [8.869, 2.703, 16.941], [9.02, 4.083, 18.842], [8.788, 9.3, 19.163], [6.621, 10.222, 11.911]]}, "structure_after_r2SCAN": {"cell_angstrom": [10.5, 10.5, 30.0], "elements": "Si O O O O O O O O O Si Si O Si O O O O O Si O O Si Si Si O O Si O O O O O Si Si Si Si O O O Si O Si O O Si O Si O O O O O O O Si Si O O Si O Si Si O O Si O O O O O Si Hf Hf O Hf Hf O O O Hf O Hf O O O O O O O O O O O Hf Hf O O O O O O O O O O O Hf O O O Hf O Hf Hf O Hf O O Hf O Hf Hf O O Hf O O Hf O O Hf Hf O Hf O O O Hf O Hf O O Hf Tm Tm O Tm O O O Tm O Tm Tm O O O O Tm O Tm O O O Tm Tm O O O Tm O O Tm", "tags": "010010000000111110100001100110100011110101010110101010110010011000011110111212122212222222211122112221121221121212111212122211122111212111121221111111111111111111111111111111", "positions_angstrom": [[1.001, 0.464, 6.199], [2.415, 9.765, 11.847], [0.733, 9.462, 5.572], [10.414, 1.648, 5.858], [0.308, 6.294, 9.749], [9.079, 9.995, 8.536], [3.467, 5.588, 7.411], [7.79, 6.24, 5.211], [2.524, 7.428, 5.586], [0.857, 7.606, 7.524], [3.625, 1.691, 6.663], [9.263, 5.832, 5.794], [2.467, 1.816, 11.266], [1.74, 8.641, 10.971], [8.428, 0.957, 12.165], [9.617, 3.206, 11.592], [7.33, 4.239, 12.425], [1.061, 4.887, 7.761], [3.894, 6.421, 16.622], [0.24, 6.236, 8.154], [2.949, 3.075, 7.149], [9.174, 3.035, 7.891], [0.988, 7.881, 5.922], [8.53, 4.502, 11.433], [2.47, 0.731, 12.517], [4.939, 6.402, 5.263], [7.831, 2.153, 5.833], [4.122, 5.388, 15.361], [9.447, 5.766, 11.85], [4.55, 7.909, 7.343], [4.79, 1.991, 10.091], [6.599, 3.22, 7.891], [0.977, 0.293, 7.805], [2.572, 4.368, 8.024], [9.075, 1.748, 10.961], [0.039, 10.417, 9.071], [2.59, 4.507, 12.966], [7.477, 9.221, 10.419], [10.41, 6.859, 5.201], [3.008, 7.812, 10.349], [3.802, 6.824, 6.378], [7.87, 2.16, 9.947], [9.294, 2.764, 6.267], [8.112, 4.663, 9.839], [5.089, 1.95, 5.995], [4.558, 8.27, 10.53], [2.922, 3.898, 9.543], [7.906, 3.385, 8.868], [1.061, 0.841, 13.317], [3.947, 0.714, 7.896], [5.681, 1.056, 18.715], [9.305, 6.053, 7.418], [0.83, 7.665, 11.901], [6.349, 5.993, 7.373], [2.337, 9.114, 15.187], [3.519, 2.908, 10.703], [7.565, 9.588, 8.867], [6.233, 4.165, 5.436], [1.524, 5.175, 11.926], [6.339, 5.727, 5.766], [6.504, 0.295, 8.641], [4.979, 0.641, 9.125], [0.416, 6.202, 11.361], [2.498, 0.951, 5.751], [7.126, 8.416, 7.848], [6.422, 2.822, 6.304], [9.533, 4.225, 5.541], [3.128, 5.598, 14.073], [5.48, 7.27, 9.631], [3.833, 0.756, 13.378], [4.672, 9.883, 10.116], [5.906, 7.376, 8.078], [2.003, 2.868, 20.248], [9.088, 2.795, 20.25], [8.855, 1.026, 15.177], [9.096, 7.07, 23.968], [5.736, 7.824, 17.191], [2.093, 8.325, 22.383], [3.738, 9.582, 20.67], [2.096, 0.35, 22.578], [3.845, 9.737, 22.867], [5.595, 8.325, 22.385], [7.279, 5.102, 18.44], [10.848, 5.921, 24.391], [3.845, 3.114, 24.338], [9.096, 5.598, 22.582], [10.845, 8.36, 24.34], [5.594, 3.074, 22.382], [7.341, 3.113, 24.338], [7.345, 8.363, 24.343], [3.847, 0.674, 24.392], [2.098, 9.446, 18.808], [2.795, 6.867, 19.128], [2.053, 4.196, 18.503], [3.846, 4.486, 22.867], [10.845, 9.735, 22.87], [8.726, 6.34, 19.334], [4.259, 9.115, 17.582], [10.846, 3.112, 24.336], [7.344, 0.673, 24.396], [2.096, 3.075, 22.382], [7.446, 9.311, 20.705], [8.894, 1.392, 18.511], [3.846, 5.923, 24.394], [0.46, 7.001, 20.277], [9.094, 8.325, 22.385], [5.597, 0.349, 22.578], [7.486, -0.024, 19.109], [0.575, 1.922, 15.917], [5.594, 5.6, 22.579], [0.355, 4.269, 20.673], [7.345, 9.736, 22.872], [7.14, 9.402, 13.503], [2.097, 7.07, 23.965], [5.687, 2.632, 20.332], [7.414, 1.583, 20.555], [7.561, 10.025, 15.336], [9.094, 0.349, 22.583], [3.817, 1.807, 20.37], [5.596, 1.821, 23.966], [6.084, 0.919, 15.439], [9.095, 1.821, 23.967], [5.595, 7.071, 23.968], [7.344, 5.924, 24.392], [10.784, 1.761, 20.438], [3.689, 0.233, 18.908], [5.651, 6.38, 18.759], [10.846, 0.673, 24.392], [2.096, 1.822, 23.965], [0.512, 6.459, 17.197], [10.847, 9.438, 20.759], [2.127, 8.282, 20.381], [7.344, 4.486, 22.867], [6.985, 9.431, 17.358], [10.846, 4.486, 22.866], [3.763, 4.417, 20.65], [7.326, 4.159, 20.474], [7.469, 6.494, 16.94], [9.163, 8.072, 20.337], [2.098, 5.6, 22.575], [10.708, 5.54, 18.966], [3.841, 8.364, 24.337], [9.094, 3.075, 22.383], [3.905, 5.29, 18.858], [5.508, 2.351, 16.851], [2.266, 2.725, 16.735], [2.039, 1.563, 18.618], [7.4, 4.508, 14.526], [9.201, 8.798, 15.229], [9.427, 4.052, 15.051], [10.318, 1.125, 10.136], [10.783, 0.12, 18.838], [5.567, 5.63, 14.707], [2.122, 8.121, 17.052], [4.166, 10.186, 15.214], [8.068, 6.417, 14.184], [7.224, 3.698, 16.711], [0.781, 9.221, 9.83], [3.792, 3.896, 11.995], [6.318, 7.408, 13.557], [5.158, 8.307, 12.008], [0.376, 10.175, 15.117], [5.446, 3.777, 18.636], [3.682, 1.169, 16.767], [0.528, 9.575, 17.03], [10.439, 2.618, 13.791], [9.275, 6.845, 15.846], [1.853, 3.42, 13.876], [5.627, 8.444, 15.291], [4.033, 3.904, 16.065], [9.146, 2.617, 16.672], [9.316, 4.009, 18.475], [9.102, 9.25, 18.804], [6.566, 10.387, 11.833]]}, "notes_on_the_results": {"known_limit": "Where our DFT code holds a lanthanide's 4f shell in the core, it uses pslibrary's PAW files with an added f projector. That projector was set by agreement with VASP, so a repeat in VASP isn't wholly independent. "}, "run_times": ["melt and quench of 2 cells with the learned potential PET-MAD, 64 runs (174 atoms): 3,238 to 5,021 s each on 4 vCPUs (AMD EPYC).", "r²SCAN relaxation in our DFT code, 128 runs (174 atoms): 156 to 1,093 s each on 16 vCPUs (AMD EPYC, Intel Xeon).", "HSE06 single point in our DFT code, 4 runs (174 atoms): 609 to 1,750 s each on 16 vCPUs (AMD EPYC, Intel Xeon)."]}